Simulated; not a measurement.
{"formula": "Si1.5Ge0.5ON2", "space_group": "Cmc2_1", "property": "random alloy", "of": {"alloy": "(Si1-xGex)2ON2", "x": 0.25}, "method": {"name": "r²SCAN on a special quasirandom cell of 120 atoms, at 0 K and without the entropy of mixing; the gap is HSE06's without spin–orbit coupling, self-consistent on one k-point, plus what a dense mesh adds in the end members, and with degenerate band edges averaged", "program": "The DFT code, and icet 4.0 for the arrangement", "known_error": "In our tests on crystals other than halides to which it gave 4 to 6 eV, HSE06 missed 14 measured band gaps by 0.4 eV on average, nearly always too narrow, and 28 edges of absorption by as much, either way; in 15 alloys, mostly of tetrahedral semiconductors, its bowing was 0.2 eV off on average."}, "notes": ["The distances are means over each shared site's 4 nearest atoms.", "Our list of phases has no other structure of this formula, so none was compared."], "values": {"band_gap_eV": 5.9, "band_gap_with_spin_orbit_eV": 5.9, "gap_type": "direct", "valence_top_at": "Γ", "conduction_bottom_at": "Γ", "bowing_at_this_x_eV": 1.04, "end_members_gaps_in_this_structure_eV": {"Si2ON2": 6.61, "Ge2ON2": 4.43}, "mixing_energy_meV_per_atom": 6.7, "interaction_parameter_eV_per_shared_site": 0.09, "formation_energy_eV_per_atom": -1.53, "density_g_per_cm3": 3.3, "volume_Å3_per_atom": 12.31, "volume_above_vegards_law_percent": -0.2, "mean_nearest_neighbour_distances_Å": {"Si–O": 1.63, "Si–N": 1.73, "Ge–O": 1.75, "Ge–N": 1.82}}, "structure": {"cell": {"a": 8.998, "b": 5.56, "c": 4.919}, "sites": [[{"Si": 0.75, "Ge": 0.25}, "8b", 0.1761, 0.152, 0], ["O", "4a", 0, 0.2199, 0.0595], ["N", "8b", 0.2153, 0.1253, 0.6539]], "relaxed_in": "r²SCAN", "starting_structure": "one between the relaxed Si2ON2 and Ge2ON2, both begun in the structure of Si2ON2, which is a measured one from the Crystallography Open Database"}, "ground_state": {"method": "r²SCAN", "program": "dft", "energy_above_hull_meV_per_atom": 30}, "notes_on_the_results": {"notes": ["The bowing is of the gap at Γ, which is 6.61 eV in Si2ON2 and 4.56 in Ge2ON2.", "Among measured and predicted phases the hull is of Si2ON2 (Cmc2_1), Ge3N4 (P6_3/m) and SiO2 (P3_221), and lies 23 meV per atom below the end members in this structure, from which the mixing energy is taken.", "The structure is the supercell's average, in Si2ON2's symmetry, and the atoms lie up to 0.24 Å from its sites. A learned potential took the relaxation's first steps, and DFT finished it.", "The formation energy is relative to diamond Si, diamond Ge, O₂ molecules and N₂ molecules."]}, "run_times": {"this_property": ["r²SCAN single point, 7 runs (10 atoms): from 6 s (300 k-points) to 14 s (256 k-points) on 4 vCPUs, summing to 70 s.", "r²SCAN relaxation, 3 runs (10 atoms, 6 steps): from 10 s (48 k-points) to 13 s (72 k-points) on 4 vCPUs, summing to 34 s.", "r²SCAN relaxation (120 atoms, 2×2×2 k-mesh, 5 steps): 65 s on 16 vCPUs (AMD EPYC).", "r²SCAN single point with band energies, 7 runs (10 atoms): from 4 s (72 k-points, bands at 4 k-points) to 13 s (72 k-points, bands at 84 k-points) on 4 vCPUs (AMD EPYC), summing to 50 s.", "r²SCAN single point with band energies (120 atoms, 1 k-point, bands at 6 k-points): 34 s on 16 vCPUs (AMD EPYC).", "The learned potential PET-MAD, first guess at the structure, which DFT may not use (10 atoms): 11 s on 4 vCPUs (AMD EPYC).", "The learned potential PET-MAD, relaxations of the shaken end members, with the choice of their supercell (120 atoms): 81 s on 4 vCPUs (AMD EPYC).", "HSE06 single point with band energies, 4 runs (10 atoms, bands at 3 k-points): from 13 s (60 k-points) to 24 s (12 k-points) on 16 vCPUs, summing to 73 s.", "icet and the learned potential PET-MAD, search for a special quasirandom structure, and its relaxation to start DFT from (120 atoms): 64 s on 4 vCPUs (AMD EPYC).", "r²SCAN+SOC single point with band energies, 2 runs (10 atoms, 12 k-points, bands at 3 k-points): 8 to 14 s each on 4 vCPUs (AMD EPYC).", "HSE06 single point with unfolded bands (120 atoms, 1 k-point, bands at 3 k-points): 16 min on 16 vCPUs (AMD EPYC).", "Together these used 5.4 vCPU-hours.", "Its runs, timed or not, include those on its pure end members."]}}